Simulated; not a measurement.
{"series": "Capture at the levels of In_Ga–N_i in wurtzite GaN", "what_changes": "the charge", "about": "These values are gathered from the members' own records, and the series may have further members that aren't given here. A pair of members is compared in the methods that have both. The methods disagree on it if two put it in opposite orders, each by more than any stated margin, and it's otherwise too close to tell if one is within that margin. Signs are counted likewise. A percentage is null where the mean size is within the margin. Agreement between methods doesn't show that they're right.", "quantities": [{"quantity": "the level above the valence band, in eV", "methods_and_checks": ["DFT, in supercells of 120 to 224 sites, with the screened hybrid HSE06, r²SCAN with 1/ε∞ of exact exchange (DD-r²SCAN), the middle-range hybrid HISS and plain r²SCAN. Each has its own band edges and its own curves, along the line between the two charges' minima. A small v is a vacancy. HSE06's levels passed their lab check, missing 55 measured ones, mostly in Si, Ge and GaN, by 0.13 eV on average (10% of the gap), while HISS's and r²SCAN's failed it. HSE06's differences within a host missed by 0.14 eV, nearly their own mean size, its only three in oxides were about 0.4 eV too shallow, and no gate oxide or silicon nitride was checked."], "members": [{"member": "(+2/+1)", "note": "It's outside the gap in r²SCAN.", "HSE06": 0.29, "DD-r²SCAN": 0.38, "HISS": 0.51, "r²SCAN": -0.18}, {"member": "(+1/0)", "HSE06": 1.77, "DD-r²SCAN": 2.03, "HISS": 2.14, "r²SCAN": 1.25}, {"member": "(0/-1)", "HSE06": 2.53, "DD-r²SCAN": 2.8, "HISS": 2.94, "r²SCAN": 1.99}], "agreement": {"margin": 0.03, "all methods": {"on_each_pair's_order": {"agree": 3, "disagree": 0}}, "DD-r²SCAN against HSE06": {"on_each_member's_sign": {"agree": 3, "disagree": 0}, "on_each_pair's_order": {"agree": 3, "disagree": 0}, "mean_difference": 0.207, "mean_absolute_difference_as_percent_of_the_mean_size": 13.5, "mean_absolute_difference_in_changes_between_members_as_percent_of_their_mean_size": 8.0}, "HISS against HSE06": {"on_each_member's_sign": {"agree": 3, "disagree": 0}, "on_each_pair's_order": {"agree": 3, "disagree": 0}, "mean_difference": 0.333, "mean_absolute_difference_as_percent_of_the_mean_size": 21.8, "mean_absolute_difference_in_changes_between_members_as_percent_of_their_mean_size": 8.5}, "r²SCAN against HSE06": {"on_each_pair's_order": {"agree": 3, "disagree": 0}, "mean_difference": -0.51, "mean_absolute_difference_as_percent_of_the_mean_size": 33.3, "mean_absolute_difference_in_changes_between_members_as_percent_of_their_mean_size": 3.1}}}, {"quantity": "the mean of the two charges' relaxation energies, in eV", "methods_and_checks": ["DFT, in supercells of 120 to 224 sites, with the screened hybrid HSE06, r²SCAN with 1/ε∞ of exact exchange (DD-r²SCAN), the middle-range hybrid HISS and plain r²SCAN. Each has its own band edges and its own curves, along the line between the two charges' minima. A small v is a vacancy. These missed their lab check: 20 in HSE06, mostly in GaN, were too large by 0.17 eV on average (53% of their mean), as an offset and not a factor, though changes within a host were good to 28%."], "members": [{"member": "(+2/+1)", "note": "DD-r²SCAN's and r²SCAN's rest on an extended curve.", "HSE06": 0.98, "HISS": 1.17, "r²SCAN": 0.76}, {"member": "(+1/0)", "HSE06": 0.93, "DD-r²SCAN": 0.95}, {"member": "(0/-1)", "DD-r²SCAN": 0.73, "HISS": 0.77, "r²SCAN": 0.66}]}, {"quantity": "the classical barrier to capturing an electron, in eV, where the level is in the gap and the curves give one under 2.5", "methods_and_checks": ["DFT, in supercells of 120 to 224 sites, with the screened hybrid HSE06, r²SCAN with 1/ε∞ of exact exchange (DD-r²SCAN), the middle-range hybrid HISS and plain r²SCAN. Each has its own band edges and its own curves, along the line between the two charges' minima. A small v is a vacancy. These missed their lab check: half of 16 in HSE06 were 0.12 to 2.3 eV where the measured activation energy is under 0.09, so a high one doesn't show that the real capture is slow."], "members": [{"member": "(+2/+1)", "note": "DD-r²SCAN's rests on an extended curve."}, {"member": "(+1/0)", "HSE06": 0.08, "r²SCAN": 0.02}, {"member": "(0/-1)", "HSE06": 0.0, "DD-r²SCAN": 0.01, "HISS": 0.04, "r²SCAN": 0.03}]}, {"quantity": "the classical barrier to capturing a hole, in eV, where the level is in the gap and the curves give one under 2.5", "methods_and_checks": ["DFT, in supercells of 120 to 224 sites, with the screened hybrid HSE06, r²SCAN with 1/ε∞ of exact exchange (DD-r²SCAN), the middle-range hybrid HISS and plain r²SCAN. Each has its own band edges and its own curves, along the line between the two charges' minima. A small v is a vacancy. These missed their lab check: half of 16 in HSE06 were 0.12 to 2.3 eV where the measured activation energy is under 0.09, so a high one doesn't show that the real capture is slow."], "members": [{"member": "(+2/+1)", "DD-r²SCAN": 0.09, "HISS": 0.09}, {"member": "(+1/0)", "note": "HSE06's and DD-r²SCAN's rest on an extended curve.", "r²SCAN": 0.08}, {"member": "(0/-1)"}]}]}